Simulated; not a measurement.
{"formula": "La6Ni3Zn", "space_group": "P2_1/m", "property": "Bader charges", "method": {"name": "r²SCAN, with Bader's analysis of the density", "program": "our DFT code", "known_error": "In our tests on over 100 crystals, our DFT code's and VASP's mean charges of an element differed by 0.01 e in the median, and by about 0.3 e at most, in perchlorates, where our DFT code's match a calculation with all the electrons."}, "notes": ["Sites are numbered by element in the order of the structure's list, and are given only where an element's atoms differ by 0.05 e or more.", "A Bader charge is not an oxidation state: in a salt it's usually smaller, and in an alloy it also counts how the atoms share the space.", "Our own script averages the atoms' charges, and gives any maximum of the density on a bond between two like atoms of a non-metal or metalloid to those atoms.", "Electrons between the atoms, as in an electride, count as an atom's unless the density has a maximum there."], "caution": "The crystal's structure or ground state is in some doubt; see the notes after the results.", "structure": {"cell": {"a": 11.084, "b": 3.919, "c": 13.824, "beta": 109.84}, "sites": [["La", "2e", 0.0063, 0.25, 0.117], ["La", "2e", 0.2367, 0.25, 0.7949], ["La", "2e", 0.3285, 0.25, 0.3208], ["La", "2e", 0.3424, 0.25, 0.5912], ["La", "2e", 0.6469, 0.25, 0.9378], ["La", "2e", 0.9359, 0.25, 0.5905], ["Ni", "2e", 0.1691, 0.25, 0.9876], ["Ni", "2e", 0.5716, 0.25, 0.5243], ["Ni", "2e", 0.8533, 0.25, 0.3635], ["Zn", "2e", 0.5506, 0.25, 0.2142]], "relaxed_in": "r²SCAN", "starting_structure": "a calculated one from the Alexandria database"}, "values": {"mean_charges_e": {"La": 0.92, "Ni": -1.42, "Zn": -1.28}, "charges_of_unlike_sites_e": {"La1": 0.82, "La2": 0.97, "La3": 0.78, "La4": 1.09, "La5": 1.07, "La6": 0.8, "Ni1": -1.62, "Ni2": -1.14, "Ni3": -1.49}, "mean_basin_volumes_Å3": {"La": 29.6, "Ni": 24.6, "Zn": 31.4}}, "ground_state": {"method": "r²SCAN", "program": "our DFT code", "energy_above_hull_meV_per_atom": 66, "magnetic_order": "ferromagnetic", "kind_of_order_is_decided_in_this_method": false}, "notes_on_the_results": {"notes": ["The remaining notes are on the crystal's structure and ground state.", "The magnetic order is undecided, since a rougher run with opposed spins, which are slight within the atomic spheres, ended near or below parallel spins and wasn't followed up. DFT often gives a metal weak moments that the real one lacks, so this one's may not be real."]}, "run_times": {"this_property": ["Our DFT code, r²SCAN single point with Bader charges (20 atoms, 168 k-points, spin-polarised): 4.9 min on 16 vCPUs (Intel Xeon)."]}}